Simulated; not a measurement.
{"material": "PdTe₂ on ZnO(000-1)", "family": "contacts to zinc oxide and gallium oxide", "design": {"semiconductor": "ZnO", "face": "(000-1)", "contact": "PdTe2"}, "name": "PdTe₂ on ZnO(000-1)", "semiconductor": "ZnO", "semiconductor_face": "(000-1)", "contact": "PdTe2", "contact_structure": "relaxed from COD 2004955", "contact_space_group": "P-3m1", "spin": "none, so any magnetic order is left out", "terminating_element": null, "segregated_element": null, "method": "Periodic cells of alternating semiconductor and contact, each with two interfaces and its own orientation of the contact, which takes the strain. The learned potential PET-MAD chose each cell's endings and arrangement. Our DFT code then relaxed all but the semiconductor's middle in r²SCAN (PAW, 480 eV). A barrier joins r²SCAN's Fermi level to the bulk's HSE06 band edges through the electrostatic potential in that middle, with spin–orbit coupling in the valence edge. It is the named face's, and the interface energy is the mean of that face's and the opposite one's. The interface energy is against the bulk semiconductor and the strained contact, whose strain energy is the learned potential's, at the chemical potentials given, which are in the middle of any range that is left free, and against the pure element for any added atoms. That with no reservoir has each cell at the potentials that favour it least, of those that the two crystals allow. A relaxation has settled once its forces are under 0.12 eV/Å and the next step promises under 0.03 eV, or once they are under 0.35 eV/Å and two steps have gained under 0.03 eV.", "check_against_measurements": {"summary": "This method failed its comparison with measurements on such contacts. Against published electron barriers of 28 contacts on ZnO and β-Ga₂O₃, it was 0.57 eV off (root mean square), and 0.28 eV too low on average. The difference between two contacts was 0.75 eV off, which is worse than the 0.25 eV of predicting none, as it makes barriers vary with the metal far more than measured ones do. Compounds and interface energies are unchecked. That comparison came before the search was made to favour stoichiometric faces, and a rerun of most of its cases was still worse than predicting none. The calculated gaps of ZnO and β-Ga₂O₃ are only 2.50 and 4.19 eV, against a measured 3.35 (as quoted in Allen's thesis, University of Canterbury, 2008) and 4.88 (as quoted by Mock et al., Physical Review B 96, 245205, 2017), so hole barriers are probably too low. So these values are this method's, and aren't known to be a real contact's.", "properties": {}}, "notes": ["on this polar face the barrier is rough, as the potential's slope in the semiconductor's middle is followed in a straight line to the face", "every interface is clean and at 0 K; the search lets the outer 3 to 4 Å of each crystal mix, which for a reactive metal can take up most or all of the contact, as that may be only 11 Å thick", "the search is short and can miss the lowest arrangement, and the barriers have no image lowering or band bending", "the k-mesh is shifted to leave out the zone's centre, so states at a band's very edge aren't sampled; a negative barrier means that the Fermi level lies in the band, and its size is rough", "VASP supplied the band edges' small steps from the k-mesh to the true extrema, and the spin–orbit shift", "in choosing the cells, any more or less O than a stoichiometric face has was priced at whichever end of the semiconductor's range of chemical potentials favours it least", "the search could add or remove outer atoms, so the element that meets the contact needn't be the one that usually ends this face"], "caution": "Some of these results are doubtful; see the notes after them.", "electron_barrier_eV": 1.25, "hole_barrier_eV": 1.25, "hse06_band_gap_eV": 2.5, "interface_energy_J_per_m2": 1.05, "interface_energy_with_no_reservoir_J_per_m2": 1.13, "values_are": "means over the cells", "cells_without_a_result": 0, "barrier_standard_error_eV": 0.26, "barrier_standard_error_is": "from these cells' scatter", "chemical_potentials_against_the_elements_eV": {"Zn": -1.64, "O": -1.64, "Pd": -0.51, "Te": -0.25}, "cells": [{"contact_face": "(01-11)", "contact_strains_percent": [-1.0, -4.8], "area_angstrom2": 72.7, "formula": "O72Pd15Te28Zn72", "electron_barrier_eV": 0.95, "hole_barrier_eV": 1.55, "interface_energy_J_per_m2": 0.97, "rough_electron_barrier_at_the_opposite_face_eV": -0.07, "k_mesh": [4, 2, 1], "largest_force_eV_per_angstrom": 0.099, "relaxation_settled": true, "thickest_mixed_layer_angstrom": 0.0, "contact_atoms": 43, "contact_atoms_over_3.6_angstrom_from_the_semiconductors": 27, "structure_from_the_learned_potential": {"lattice_angstrom": [[-3.239, 5.61, 0.0], [-8.097, -8.415, 0.0], [1.474, 0.02, 38.031]], "species": ["Te", "Te", "Te", "Pd", "Te", "Pd", "Te", "Pd", "Te", "Te", "Te", "Te", "Zn", "Zn", "Zn", "Zn", "Zn", "Zn", "Zn", "O", "O", "Zn", "O", "O", "O", "O", "O", "O", "Zn", "Zn", "Zn", "Zn", "Zn", "Zn", "Zn", "Zn", "O", "O", "O", "O", "O", "O", "O", "O", "Zn", "Zn", "Zn", "Zn", "Zn", "Zn", "Zn", "Zn", "O", "O", "O", "O", "O", "O", "O", "O", "Zn", "Zn", "Zn", "Zn", "Zn", "Zn", "Zn", "Zn", "O", "O", "O", "O", "O", "O", "O", "O", "Zn", "Zn", "Zn", "Zn", "Zn", "Zn", "Zn", "Zn", "O", "O", "O", "O", "O", "O", "O", "O", "Zn", "Zn", "Zn", "Zn", "Zn", "Zn", "Zn", "Zn", "O", "O", "O", "O", "O", "O", "O", "O", "Zn", "Zn", "Zn", "Zn", "Zn", "Zn", "Zn", "Zn", "O", "O", "O", "O", "O", "O", "O", "O", "Zn", "Zn", "Zn", "Zn", "Zn", "Zn", "Zn", "Zn", "O", "O", "O", "O", "O", "O", "O", "O", "Zn", "Zn", "Zn", "Zn", "Zn", "Zn", "Zn", "Zn", "O", "O", "O", "O", "O", "O", "O", "O", "Pd", "Pd", "Pd", "Te", "Te", "Te", "Te", "Te", "Te", "Te", "Pd", "Pd", "Pd", "Te", "Te", "Te", "Te", "Te", "Te", "Pd", "Pd", "Pd", "Te", "Te", "Te", "Te", "Te", "Te", "Pd", "Pd", "Pd"], "cartesian_positions_angstrom": [[-7.544, -1.705, -16.267], [-3.771, -0.761, -16.296], [-8.099, -8.248, -16.274], [-7.605, -1.622, -13.369], [-6.14, 0.555, -13.269], [-3.789, -0.601, -13.331], [-2.327, 1.572, -13.143], [-8.138, -8.122, -13.366], [-6.658, -5.948, -13.291], [-5.242, -2.805, -13.44], [-9.074, -3.766, -13.511], [-4.742, 3.711, -13.428], [-3.239, 0.031, -10.783], [-8.077, -8.407, -10.785], [-8.093, -2.764, -10.831], [-4.875, -2.784, -10.718], [-4.853, 2.838, -10.689], [-6.491, -5.601, -10.702], [-1.63, 2.745, -10.681], [-1.593, 0.877, -10.041], [-4.832, 0.98, -10.094], [-6.489, 0.042, -10.708], [-9.702, -1.88, -10.115], [-4.882, -4.646, -10.1], [-3.215, 3.752, -10.128], [-3.252, -1.85, -10.138], [-8.131, -4.641, -10.158], [-6.493, -1.836, -10.118], [-1.608, 0.919, -8.067], [-9.711, -1.873, -8.122], [-3.242, -1.852, -8.12], [-4.847, 0.949, -8.1], [-3.227, 3.751, -8.115], [-8.104, -4.658, -8.139], [-6.486, -1.856, -8.114], [-4.864, -4.661, -8.097], [-6.476, 0.016, -7.52], [-1.612, 2.808, -7.522], [-4.856, 2.827, -7.527], [-6.489, -5.604, -7.534], [-4.86, -2.786, -7.525], [-3.244, 0.004, -7.494], [-8.091, -2.8, -7.516], [-8.076, -8.418, -7.494], [-8.095, -2.803, -5.523], [-6.479, 0.007, -5.524], [-4.858, 2.812, -5.528], [-6.482, -5.606, -5.534], [-4.86, -2.799, -5.526], [-3.241, 0.002, -5.506], [-9.713, -5.606, -5.527], [0.008, 0.0, -5.507], [-9.71, -1.861, -4.913], [-4.862, -4.668, -4.921], [-3.24, -1.87, -4.914], [-8.097, -4.67, -4.916], [-6.477, -1.862, -4.917], [-4.862, 0.944, -4.916], [-3.237, 3.738, -4.914], [-1.616, 0.939, -4.915], [-9.716, -1.87, -2.929], [-4.858, -4.675, -2.929], [-3.239, -1.87, -2.929], [-8.097, -4.675, -2.929], [-6.478, -1.87, -2.929], [-4.858, 0.935, -2.929], [-3.239, 3.74, -2.929], [-1.619, 0.935, -2.929], [-8.097, -2.805, -2.296], [-6.478, 0.0, -2.296], [-4.858, 2.805, -2.296], [-6.478, -5.61, -2.296], [-4.858, -2.805, -2.296], [-3.239, 0.0, -2.296], [-9.716, -5.61, -2.296], [0.0, 0.0, -2.296], [-8.097, -2.805, -0.316], [-6.478, 0.0, -0.316], [-4.858, 2.805, -0.316], [-6.478, -5.61, -0.316], [-4.858, -2.805, -0.316], [-3.239, 0.0, -0.316], [-9.716, -5.61, -0.316], [0.0, 0.0, -0.316], [-9.716, -1.87, 0.316], [-4.858, -4.675, 0.316], [-3.239, -1.87, 0.316], [-8.097, -4.675, 0.316], [-6.478, -1.87, 0.316], [-4.858, 0.935, 0.316], [-3.239, 3.74, 0.316], [-1.619, 0.935, 0.316], [-9.716, -1.87, 2.296], [-4.858, -4.675, 2.296], [-3.239, -1.87, 2.296], [-8.097, -4.675, 2.296], [-6.478, -1.87, 2.296], [-4.858, 0.935, 2.296], [-3.239, 3.74, 2.296], [-1.619, 0.935, 2.296], [-8.097, -2.805, 2.929], [-6.478, 0.0, 2.929], [-4.858, 2.805, 2.929], [-6.478, -5.61, 2.929], [-4.858, -2.805, 2.929], [-3.239, 0.0, 2.929], [-9.716, -5.61, 2.929], [0.0, 0.0, 2.929], [-8.099, -2.811, 4.904], [-6.474, -0.001, 4.901], [-4.854, 2.801, 4.908], [-6.484, -5.616, 4.9], [-4.86, -2.809, 4.904], [-3.23, 0.003, 4.906], [-9.718, -5.623, 4.91], [-0.018, -0.003, 4.916], [-9.72, -1.874, 5.52], [-4.86, -4.683, 5.525], [-3.24, -1.871, 5.521], [-8.097, -4.679, 5.534], [-6.478, -1.869, 5.529], [-4.856, 0.929, 5.536], [-3.236, 3.734, 5.534], [-1.628, 0.934, 5.572], [-3.24, -1.865, 7.489], [-8.112, -4.686, 7.508], [-4.871, -4.7, 7.49], [-3.204, 3.727, 7.516], [-9.729, -1.892, 7.49], [-4.834, 0.921, 7.507], [-6.477, -1.863, 7.499], [-1.645, 0.939, 7.581], [-3.238, 5.598, 8.113], [-4.86, -2.828, 8.101], [-6.475, 0.015, 8.148], [-8.091, -2.802, 8.118], [-4.859, 2.8, 8.107], [-6.483, -5.629, 8.146], [-3.265, -0.034, 8.201], [-9.7, -5.6, 8.19], [-4.865, -2.809, 10.049], [-3.321, 5.604, 10.098], [-8.075, -2.804, 10.083], [-4.868, 2.88, 10.053], [-6.439, 0.017, 10.1], [-6.596, -5.687, 10.096], [-3.17, -0.068, 10.224], [-9.68, -5.634, 10.238], [-1.626, 0.931, 10.663], [-6.447, -1.84, 10.645], [-9.732, -1.941, 10.732], [-4.908, -4.736, 10.721], [-4.828, 0.989, 10.786], [-3.239, 3.734, 10.678], [-3.278, -1.966, 10.775], [-8.054, -4.621, 10.801], [-3.26, 3.75, 12.789], [-7.632, -3.86, 12.858], [-3.586, -2.652, 12.905], [-9.9, -2.486, 12.934], [-5.994, -1.592, 13.048], [-5.218, -4.9, 12.831], [-4.608, 1.498, 12.862], [-3.242, 3.979, 15.347], [-7.585, -3.539, 15.458], [-3.721, -2.556, 15.52], [-6.074, -1.362, 15.776], [-9.87, -2.27, 15.794], [-2.287, -0.393, 15.816], [-4.597, 0.858, 16.004], [-8.401, -0.065, 15.945], [-8.954, -6.601, 16.027], [-6.13, -1.187, 18.622], [-9.909, -2.117, 18.626], [-2.341, -0.256, 18.686], [-8.447, 0.17, 18.722], [-8.986, -6.388, 18.752], [-4.658, 1.101, 18.754], [-3.741, -3.198, 18.948], [-7.521, -4.125, 18.966], [-3.193, 3.34, 19.056], [-5.223, -5.257, 21.405], [-8.99, -6.199, 21.441], [-4.698, 1.268, 21.433], [-7.536, -3.939, 21.682], [-3.224, 3.512, 21.738], [-3.757, -3.012, 21.664]]}, "structure_relaxed_in_r2scan": {"lattice_angstrom": [[-3.239, 5.61, 0.0], [-8.097, -8.415, 0.0], [1.483, 0.025, 38.137]], "species": ["Te", "Te", "Te", "Pd", "Te", "Pd", "Te", "Pd", "Te", "Te", "Te", "Te", "Zn", "Zn", "Zn", "Zn", "Zn", "Zn", "Zn", "O", "O", "Zn", "O", "O", "O", "O", "O", "O", "Zn", "Zn", "Zn", "Zn", "Zn", "Zn", "Zn", "Zn", "O", "O", "O", "O", "O", "O", "O", "O", "Zn", "Zn", "Zn", "Zn", "Zn", "Zn", "Zn", "Zn", "O", "O", "O", "O", "O", "O", "O", "O", "Zn", "Zn", "Zn", "Zn", "Zn", "Zn", "Zn", "Zn", "O", "O", "O", "O", "O", "O", "O", "O", "Zn", "Zn", "Zn", "Zn", "Zn", "Zn", "Zn", "Zn", "O", "O", "O", "O", "O", "O", "O", "O", "Zn", "Zn", "Zn", "Zn", "Zn", "Zn", "Zn", "Zn", "O", "O", "O", "O", "O", "O", "O", "O", "Zn", "Zn", "Zn", "Zn", "Zn", "Zn", "Zn", "Zn", "O", "O", "O", "O", "O", "O", "O", "O", "Zn", "Zn", "Zn", "Zn", "Zn", "Zn", "Zn", "Zn", "O", "O", "O", "O", "O", "O", "O", "O", "Zn", "Zn", "Zn", "Zn", "Zn", "Zn", "Zn", "Zn", "O", "O", "O", "O", "O", "O", "O", "O", "Pd", "Pd", "Pd", "Te", "Te", "Te", "Te", "Te", "Te", "Te", "Pd", "Pd", "Pd", "Te", "Te", "Te", "Te", "Te", "Te", "Pd", "Pd", "Pd", "Te", "Te", "Te", "Te", "Te", "Te", "Pd", "Pd", "Pd"], "cartesian_positions_angstrom": [[-7.574, -1.693, -16.358], [-3.805, -0.768, -16.331], [-8.119, -8.246, -16.302], [-7.613, -1.672, -13.434], [-6.162, 0.498, -13.268], [-3.778, -0.622, -13.322], [-2.312, 1.552, -13.11], [-8.119, -8.168, -13.413], [-6.677, -5.973, -13.282], [-5.212, -2.824, -13.475], [-9.036, -3.813, -13.659], [-4.717, 3.67, -13.51], [-3.242, 0.036, -10.794], [-8.082, -8.394, -10.834], [-8.09, -2.758, -10.867], [-4.872, -2.786, -10.781], [-4.854, 2.846, -10.756], [-6.492, -5.601, -10.72], [-1.642, 2.738, -10.715], [-1.59, 0.87, -10.027], [-4.834, 0.997, -10.088], [-6.486, 0.054, -10.705], [-9.698, -1.888, -10.114], [-4.886, -4.641, -10.089], [-3.224, 3.761, -10.138], [-3.252, -1.85, -10.144], [-8.143, -4.637, -10.17], [-6.489, -1.839, -10.131], [-1.604, 0.917, -8.077], [-9.711, -1.878, -8.142], [-3.242, -1.851, -8.15], [-4.844, 0.96, -8.113], [-3.233, 3.756, -8.149], [-8.11, -4.655, -8.171], [-6.483, -1.857, -8.144], [-4.868, -4.657, -8.11], [-6.477, 0.015, -7.52], [-1.617, 2.813, -7.521], [-4.858, 2.836, -7.515], [-6.496, -5.605, -7.532], [-4.86, -2.782, -7.515], [-3.247, 0.001, -7.488], [-8.087, -2.801, -7.512], [-8.072, -8.42, -7.481], [-8.095, -2.803, -5.532], [-6.481, 0.005, -5.534], [-4.859, 2.815, -5.534], [-6.486, -5.607, -5.545], [-4.86, -2.797, -5.532], [-3.243, 0.002, -5.513], [-9.714, -5.604, -5.538], [0.009, -0.001, -5.51], [-9.709, -1.861, -4.907], [-4.865, -4.67, -4.917], [-3.241, -1.869, -4.905], [-8.098, -4.671, -4.91], [-6.478, -1.862, -4.91], [-4.864, 0.944, -4.91], [-3.237, 3.736, -4.905], [-1.618, 0.94, -4.91], [-9.716, -1.87, -2.929], [-4.858, -4.675, -2.929], [-3.239, -1.87, -2.929], [-8.097, -4.675, -2.929], [-6.478, -1.87, -2.929], [-4.858, 0.935, -2.929], [-3.239, 3.74, -2.929], [-1.619, 0.935, -2.929], [-8.097, -2.805, -2.296], [-6.478, 0.0, -2.296], [-4.858, 2.805, -2.296], [-6.478, -5.61, -2.296], [-4.858, -2.805, -2.296], [-3.239, 0.0, -2.296], [-9.716, -5.61, -2.296], [0.0, 0.0, -2.296], [-8.097, -2.805, -0.316], [-6.478, 0.0, -0.316], [-4.858, 2.805, -0.316], [-6.478, -5.61, -0.316], [-4.858, -2.805, -0.316], [-3.239, 0.0, -0.316], [-9.716, -5.61, -0.316], [0.0, 0.0, -0.316], [-9.716, -1.87, 0.316], [-4.858, -4.675, 0.316], [-3.239, -1.87, 0.316], [-8.097, -4.675, 0.316], [-6.478, -1.87, 0.316], [-4.858, 0.935, 0.316], [-3.239, 3.74, 0.316], [-1.619, 0.935, 0.316], [-9.716, -1.87, 2.296], [-4.858, -4.675, 2.296], [-3.239, -1.87, 2.296], [-8.097, -4.675, 2.296], [-6.478, -1.87, 2.296], [-4.858, 0.935, 2.296], [-3.239, 3.74, 2.296], [-1.619, 0.935, 2.296], [-8.097, -2.805, 2.929], [-6.478, 0.0, 2.929], [-4.858, 2.805, 2.929], [-6.478, -5.61, 2.929], [-4.858, -2.805, 2.929], [-3.239, 0.0, 2.929], [-9.716, -5.61, 2.929], [0.0, 0.0, 2.929], [-8.097, -2.806, 4.916], [-6.476, -0.004, 4.908], [-4.854, 2.803, 4.913], [-6.487, -5.615, 4.907], [-4.864, -2.805, 4.912], [-3.229, 0.005, 4.911], [-9.718, -5.622, 4.918], [-0.02, -0.0, 4.925], [-9.722, -1.873, 5.509], [-4.862, -4.682, 5.509], [-3.24, -1.87, 5.51], [-8.099, -4.677, 5.521], [-6.477, -1.866, 5.535], [-4.857, 0.93, 5.522], [-3.237, 3.735, 5.526], [-1.63, 0.935, 5.57], [-3.236, -1.86, 7.486], [-8.116, -4.677, 7.508], [-4.873, -4.695, 7.483], [-3.204, 3.734, 7.519], [-9.733, -1.888, 7.492], [-4.834, 0.928, 7.499], [-6.476, -1.856, 7.527], [-1.647, 0.945, 7.593], [-3.245, 5.601, 8.098], [-4.848, -2.829, 8.08], [-6.475, 0.035, 8.133], [-8.099, -2.799, 8.088], [-4.857, 2.801, 8.09], [-6.485, -5.621, 8.117], [-3.271, -0.03, 8.188], [-9.704, -5.595, 8.175], [-4.853, -2.781, 10.043], [-3.302, 5.619, 10.108], [-8.084, -2.779, 10.08], [-4.868, 2.882, 10.041], [-6.441, 0.014, 10.094], [-6.625, -5.695, 10.074], [-3.168, -0.066, 10.221], [-9.683, -5.616, 10.247], [-1.63, 0.941, 10.638], [-6.447, -1.84, 10.541], [-9.732, -1.919, 10.697], [-4.923, -4.729, 10.722], [-4.834, 1.002, 10.804], [-3.25, 3.74, 10.669], [-3.26, -1.952, 10.769], [-8.061, -4.608, 10.775], [-3.322, 3.715, 12.793], [-7.609, -3.853, 12.857], [-3.561, -2.732, 12.942], [-9.906, -2.546, 13.026], [-5.903, -1.557, 13.136], [-5.204, -4.849, 12.776], [-4.592, 1.408, 12.875], [-3.255, 3.973, 15.34], [-7.594, -3.545, 15.466], [-3.698, -2.537, 15.59], [-6.084, -1.356, 15.798], [-9.886, -2.276, 15.811], [-2.285, -0.391, 15.886], [-4.601, 0.863, 16.078], [-8.434, -0.067, 16.038], [-8.985, -6.608, 16.139], [-6.14, -1.193, 18.599], [-9.928, -2.126, 18.584], [-2.357, -0.251, 18.815], [-8.441, 0.168, 18.751], [-8.978, -6.387, 18.836], [-4.651, 1.096, 18.81], [-3.698, -3.192, 18.935], [-7.489, -4.109, 18.962], [-3.157, 3.341, 19.078], [-5.254, -5.246, 21.423], [-9.015, -6.181, 21.508], [-4.76, 1.293, 21.483], [-7.544, -3.929, 21.699], [-3.242, 3.518, 21.769], [-3.791, -2.995, 21.681]]}}, {"contact_face": "(0001)", "contact_strains_percent": [5.2, 5.2], "area_angstrom2": 63.6, "formula": "O63Pd13Te24Zn63", "electron_barrier_eV": 1.03, "hole_barrier_eV": 1.47, "interface_energy_J_per_m2": 0.99, "rough_electron_barrier_at_the_opposite_face_eV": -0.52, "k_mesh": [4, 4, 1], "largest_force_eV_per_angstrom": 0.076, "relaxation_settled": true, "thickest_mixed_layer_angstrom": 0.0, "contact_atoms": 37, "contact_atoms_over_3.6_angstrom_from_the_semiconductors": 29, "structure_from_the_learned_potential": {"lattice_angstrom": [[6.478, 5.61, 0.0], [-8.097, 2.805, 0.0], [-3.911, -0.778, 38.793]], "species": ["Pd", "Te", "Te", "Te", "Te", "Pd", "Pd", "Pd", "Pd", "Te", "Te", "Te", "Te", "Zn", "Zn", "Zn", "Zn", "Zn", "Zn", "O", "O", "O", "Zn", "O", "O", "O", "O", "Zn", "Zn", "Zn", "Zn", "Zn", "Zn", "Zn", "O", "O", "O", "O", "O", "O", "O", "Zn", "Zn", "Zn", "Zn", "Zn", "Zn", "Zn", "O", "O", "O", "O", "O", "O", "O", "Zn", "Zn", "Zn", "Zn", "Zn", "Zn", "Zn", "O", "O", "O", "O", "O", "O", "O", "Zn", "Zn", "Zn", "Zn", "Zn", "Zn", "Zn", "O", "O", "O", "O", "O", "O", "O", "Zn", "Zn", "Zn", "Zn", "Zn", "Zn", "Zn", "O", "O", "O", "O", "O", "O", "O", "Zn", "Zn", "Zn", "Zn", "Zn", "Zn", "Zn", "O", "O", "O", "O", "O", "O", "O", "Zn", "Zn", "Zn", "Zn", "Zn", "Zn", "Zn", "O", "O", "O", "O", "O", "O", "O", "Zn", "Zn", "Zn", "Zn", "Zn", "Zn", "Zn", "O", "O", "O", "O", "O", "O", "O", "Te", "Te", "Te", "Te", "Pd", "Pd", "Pd", "Pd", "Te", "Te", "Te", "Te", "Te", "Te", "Te", "Te", "Pd", "Pd", "Pd", "Pd", "Te", "Te", "Te", "Te"], "cartesian_positions_angstrom": [[-0.955, 2.235, -16.974], [-7.166, 3.213, -16.012], [3.931, 3.772, -15.998], [-0.322, 4.703, -15.865], [-3.415, 2.06, -15.606], [-1.803, 6.773, -14.614], [2.261, 5.311, -14.54], [-5.051, 3.977, -14.577], [-1.131, 2.698, -14.19], [1.46, 2.978, -13.418], [4.982, 5.856, -13.028], [0.543, 6.856, -13.101], [-2.854, 4.71, -13.237], [0.02, 5.651, -10.808], [3.342, 5.628, -10.743], [1.63, 2.832, -10.788], [-3.227, 5.597, -10.752], [-1.635, 2.837, -10.538], [-1.663, 8.439, -10.795], [3.263, 3.749, -10.155], [-0.003, 3.791, -10.161], [-1.618, 6.561, -10.134], [-4.913, 2.728, -10.708], [1.705, 6.488, -10.078], [-6.495, 3.748, -10.181], [-1.596, 1.003, -9.965], [-3.311, 3.703, -10.102], [3.247, 3.748, -8.137], [0.012, 3.767, -8.125], [-1.613, 6.555, -8.134], [1.642, 6.534, -8.088], [-1.612, 0.944, -7.998], [-6.488, 3.743, -8.153], [-3.261, 3.744, -8.082], [-4.879, 2.805, -7.525], [-1.596, 8.412, -7.501], [-1.612, 2.847, -7.509], [1.622, 2.808, -7.555], [0.003, 5.623, -7.522], [3.245, 5.594, -7.481], [-3.235, 5.62, -7.533], [-4.865, 2.809, -5.522], [-3.238, 5.615, -5.53], [-1.615, 2.82, -5.506], [-0.002, 5.613, -5.524], [0.011, -0.003, -5.506], [1.622, 2.805, -5.544], [3.236, 5.604, -5.489], [-6.475, 3.751, -4.918], [3.238, 3.731, -4.918], [-3.243, 3.745, -4.924], [-1.621, 6.542, -4.917], [-1.615, 0.943, -4.922], [0.012, 3.745, -4.922], [1.615, 6.552, -4.918], [-6.478, 3.74, -2.929], [3.239, 3.74, -2.929], [-3.239, 3.74, -2.929], [-1.619, 6.545, -2.929], [-1.619, 0.935, -2.929], [0.0, 3.74, -2.929], [1.619, 6.545, -2.929], [-4.858, 2.805, -2.296], [-3.239, 5.61, -2.296], [-1.619, 2.805, -2.296], [0.0, 5.61, -2.296], [0.0, 0.0, -2.296], [1.619, 2.805, -2.296], [3.239, 5.61, -2.296], [-4.858, 2.805, -0.316], [-3.239, 5.61, -0.316], [-1.619, 2.805, -0.316], [0.0, 5.61, -0.316], [0.0, 0.0, -0.316], [1.619, 2.805, -0.316], [3.239, 5.61, -0.316], [-6.478, 3.74, 0.316], [3.239, 3.74, 0.316], [-3.239, 3.74, 0.316], [-1.619, 6.545, 0.316], [-1.619, 0.935, 0.316], [0.0, 3.74, 0.316], [1.619, 6.545, 0.316], [-6.478, 3.74, 2.296], [3.239, 3.74, 2.296], [-3.239, 3.74, 2.296], [-1.619, 6.545, 2.296], [-1.619, 0.935, 2.296], [0.0, 3.74, 2.296], [1.619, 6.545, 2.296], [-4.858, 2.805, 2.929], [-3.239, 5.61, 2.929], [-1.619, 2.805, 2.929], [0.0, 5.61, 2.929], [0.0, 0.0, 2.929], [1.619, 2.805, 2.929], [3.239, 5.61, 2.929], [-4.862, 2.796, 4.914], [-3.24, 5.605, 4.906], [-1.622, 2.799, 4.907], [-0.002, 5.605, 4.908], [-0.004, -0.003, 4.912], [1.621, 2.8, 4.911], [3.236, 5.606, 4.927], [-6.48, 3.736, 5.525], [3.242, 3.727, 5.529], [-3.238, 3.737, 5.528], [-1.622, 6.539, 5.53], [-1.616, 0.939, 5.532], [-0.003, 3.736, 5.526], [1.608, 6.54, 5.533], [-3.243, 3.738, 7.505], [-0.004, 3.724, 7.502], [-1.619, 6.537, 7.507], [-6.483, 3.732, 7.511], [1.6, 6.532, 7.529], [3.249, 3.719, 7.52], [-1.613, 0.939, 7.526], [3.239, 5.6, 8.036], [-1.617, 8.395, 8.124], [1.609, 2.802, 8.118], [-4.853, 2.808, 8.107], [-3.216, 5.594, 8.172], [-0.028, 5.578, 8.158], [-1.627, 2.825, 8.162], [3.234, 5.606, 10.044], [1.724, 2.748, 10.108], [-0.006, 0.095, 10.124], [-4.964, 2.73, 10.1], [-3.244, 5.676, 10.145], [-1.69, 2.752, 10.132], [0.058, 5.552, 10.132], [3.252, 3.76, 10.632], [-1.647, 0.923, 10.611], [1.621, 6.509, 10.574], [-6.478, 3.735, 10.692], [-1.57, 6.554, 10.832], [-0.003, 3.663, 10.835], [-3.296, 3.752, 10.819], [-3.963, 4.057, 12.841], [0.037, 2.843, 12.818], [-0.9, 6.896, 12.859], [3.259, 5.502, 13.031], [-1.611, 4.559, 14.121], [2.361, 3.235, 14.171], [-4.775, 1.799, 14.154], [-0.821, 0.296, 14.139], [-6.511, 3.646, 15.298], [-3.365, 6.23, 15.484], [-2.295, 2.145, 15.409], [0.772, 5.208, 15.449], [3.206, 5.555, 17.87], [-0.738, 6.877, 17.903], [0.026, 2.606, 17.917], [-3.947, 4.348, 17.79], [-4.804, 1.856, 19.017], [-0.813, 0.33, 19.163], [-1.61, 4.588, 19.142], [2.457, 3.184, 19.177], [-2.481, 2.242, 20.342], [-6.367, 3.552, 20.405], [0.7, 4.786, 20.566], [-3.277, 6.532, 20.516]]}, "structure_relaxed_in_r2scan": {"lattice_angstrom": [[6.478, 5.61, 0.0], [-8.097, 2.805, 0.0], [-3.873, -0.797, 38.828]], "species": ["Pd", "Te", "Te", "Te", "Te", "Pd", "Pd", "Pd", "Pd", "Te", "Te", "Te", "Te", "Zn", "Zn", "Zn", "Zn", "Zn", "Zn", "O", "O", "O", "Zn", "O", "O", "O", "O", "Zn", "Zn", "Zn", "Zn", "Zn", "Zn", "Zn", "O", "O", "O", "O", "O", "O", "O", "Zn", "Zn", "Zn", "Zn", "Zn", "Zn", "Zn", "O", "O", "O", "O", "O", "O", "O", "Zn", "Zn", "Zn", "Zn", "Zn", "Zn", "Zn", "O", "O", "O", "O", "O", "O", "O", "Zn", "Zn", "Zn", "Zn", "Zn", "Zn", "Zn", "O", "O", "O", "O", "O", "O", "O", "Zn", "Zn", "Zn", "Zn", "Zn", "Zn", "Zn", "O", "O", "O", "O", "O", "O", "O", "Zn", "Zn", "Zn", "Zn", "Zn", "Zn", "Zn", "O", "O", "O", "O", "O", "O", "O", "Zn", "Zn", "Zn", "Zn", "Zn", "Zn", "Zn", "O", "O", "O", "O", "O", "O", "O", "Zn", "Zn", "Zn", "Zn", "Zn", "Zn", "Zn", "O", "O", "O", "O", "O", "O", "O", "Te", "Te", "Te", "Te", "Pd", "Pd", "Pd", "Pd", "Te", "Te", "Te", "Te", "Te", "Te", "Te", "Te", "Pd", "Pd", "Pd", "Pd", "Te", "Te", "Te", "Te"], "cartesian_positions_angstrom": [[-0.961, 2.014, -16.968], [-7.148, 3.182, -15.989], [3.928, 3.832, -15.983], [-0.524, 4.665, -16.032], [-3.482, 2.048, -15.676], [-1.811, 6.76, -14.617], [2.262, 5.342, -14.562], [-5.06, 3.969, -14.566], [-1.173, 2.725, -14.265], [1.435, 3.025, -13.484], [5.056, 5.945, -13.0], [0.512, 6.762, -13.129], [-2.889, 4.726, -13.221], [0.017, 5.629, -10.818], [3.363, 5.628, -10.774], [1.633, 2.837, -10.848], [-3.224, 5.609, -10.761], [-1.633, 2.817, -10.564], [-1.647, 8.446, -10.782], [3.256, 3.75, -10.162], [-0.001, 3.773, -10.16], [-1.61, 6.562, -10.119], [-4.906, 2.726, -10.693], [1.717, 6.484, -10.098], [-6.477, 3.758, -10.182], [-1.597, 0.996, -9.941], [-3.301, 3.697, -10.108], [3.244, 3.75, -8.162], [0.013, 3.76, -8.143], [-1.611, 6.555, -8.137], [1.648, 6.528, -8.116], [-1.613, 0.942, -7.994], [-6.485, 3.747, -8.166], [-3.256, 3.742, -8.101], [-4.876, 2.8, -7.527], [-1.589, 8.413, -7.489], [-1.611, 2.85, -7.495], [1.625, 2.808, -7.546], [0.009, 5.618, -7.522], [3.242, 5.588, -7.469], [-3.239, 5.619, -7.53], [-4.863, 2.808, -5.533], [-3.239, 5.615, -5.538], [-1.613, 2.824, -5.506], [0.002, 5.613, -5.534], [0.015, -0.003, -5.506], [1.623, 2.806, -5.549], [3.235, 5.603, -5.491], [-6.471, 3.751, -4.913], [3.239, 3.73, -4.912], [-3.244, 3.745, -4.919], [-1.619, 6.539, -4.915], [-1.613, 0.942, -4.918], [0.015, 3.746, -4.916], [1.615, 6.553, -4.912], [-6.478, 3.74, -2.929], [3.239, 3.74, -2.929], [-3.239, 3.74, -2.929], [-1.619, 6.545, -2.929], [-1.619, 0.935, -2.929], [0.0, 3.74, -2.929], [1.619, 6.545, -2.929], [-4.858, 2.805, -2.296], [-3.239, 5.61, -2.296], [-1.619, 2.805, -2.296], [0.0, 5.61, -2.296], [0.0, 0.0, -2.296], [1.619, 2.805, -2.296], [3.239, 5.61, -2.296], [-4.858, 2.805, -0.316], [-3.239, 5.61, -0.316], [-1.619, 2.805, -0.316], [0.0, 5.61, -0.316], [0.0, 0.0, -0.316], [1.619, 2.805, -0.316], [3.239, 5.61, -0.316], [-6.478, 3.74, 0.316], [3.239, 3.74, 0.316], [-3.239, 3.74, 0.316], [-1.619, 6.545, 0.316], [-1.619, 0.935, 0.316], [0.0, 3.74, 0.316], [1.619, 6.545, 0.316], [-6.478, 3.74, 2.296], [3.239, 3.74, 2.296], [-3.239, 3.74, 2.296], [-1.619, 6.545, 2.296], [-1.619, 0.935, 2.296], [0.0, 3.74, 2.296], [1.619, 6.545, 2.296], [-4.858, 2.805, 2.929], [-3.239, 5.61, 2.929], [-1.619, 2.805, 2.929], [0.0, 5.61, 2.929], [0.0, 0.0, 2.929], [1.619, 2.805, 2.929], [3.239, 5.61, 2.929], [-4.863, 2.796, 4.914], [-3.241, 5.604, 4.906], [-1.623, 2.798, 4.905], [-0.002, 5.604, 4.907], [-0.006, -0.003, 4.911], [1.621, 2.8, 4.914], [3.236, 5.603, 4.929], [-6.482, 3.734, 5.521], [3.242, 3.725, 5.53], [-3.239, 3.735, 5.525], [-1.622, 6.538, 5.524], [-1.617, 0.938, 5.532], [-0.006, 3.734, 5.523], [1.607, 6.538, 5.529], [-3.247, 3.732, 7.5], [-0.014, 3.718, 7.498], [-1.62, 6.535, 7.498], [-6.49, 3.726, 7.505], [1.598, 6.529, 7.524], [3.246, 3.714, 7.525], [-1.618, 0.936, 7.523], [3.235, 5.597, 8.036], [-1.624, 8.388, 8.129], [1.6, 2.795, 8.105], [-4.86, 2.804, 8.102], [-3.21, 5.587, 8.165], [-0.032, 5.573, 8.153], [-1.635, 2.818, 8.172], [3.222, 5.592, 10.042], [1.724, 2.731, 10.091], [-0.025, 0.098, 10.12], [-4.982, 2.721, 10.091], [-3.247, 5.66, 10.132], [-1.714, 2.739, 10.136], [0.065, 5.542, 10.116], [3.25, 3.739, 10.592], [-1.662, 0.914, 10.637], [1.613, 6.506, 10.581], [-6.496, 3.725, 10.694], [-1.572, 6.53, 10.865], [-0.012, 3.66, 10.835], [-3.319, 3.743, 10.834], [-3.926, 4.026, 12.859], [0.04, 2.924, 12.814], [-0.971, 6.874, 12.85], [3.267, 5.548, 13.055], [-1.583, 4.589, 14.122], [2.398, 3.255, 14.135], [-4.733, 1.821, 14.157], [-0.82, 0.308, 14.142], [-6.487, 3.657, 15.217], [-3.346, 6.211, 15.498], [-2.111, 2.247, 15.508], [0.914, 5.232, 15.475], [2.959, 5.518, 17.802], [-0.766, 6.924, 17.993], [-0.07, 2.529, 17.825], [-3.909, 4.406, 17.776], [-4.827, 1.852, 19.094], [-0.861, 0.353, 19.15], [-1.599, 4.577, 19.135], [2.459, 3.188, 19.177], [-2.435, 2.251, 20.321], [-6.233, 3.669, 20.476], [0.694, 4.701, 20.561], [-3.226, 6.625, 20.55]]}}, {"contact_face": "(10-11)", "contact_strains_percent": [-1.0, -4.8], "area_angstrom2": 72.7, "formula": "O72Pd13Te30Zn72", "electron_barrier_eV": 1.77, "hole_barrier_eV": 0.73, "interface_energy_J_per_m2": 1.2, "rough_electron_barrier_at_the_opposite_face_eV": -0.5, "k_mesh": [4, 2, 1], "largest_force_eV_per_angstrom": 0.082, "relaxation_settled": true, "thickest_mixed_layer_angstrom": 0.0, "contact_atoms": 43, "contact_atoms_over_3.6_angstrom_from_the_semiconductors": 30, "structure_from_the_learned_potential": {"lattice_angstrom": [[-3.239, 5.61, 0.0], [-8.097, -8.415, 0.0], [-1.244, 0.421, 39.402]], "species": ["Te", "Te", "Te", "Pd", "Pd", "Pd", "Te", "Pd", "Te", "Te", "Te", "Te", "Te", "Zn", "Zn", "Zn", "Zn", "Zn", "Zn", "Zn", "O", "Zn", "O", "O", "O", "O", "O", "O", "O", "Zn", "Zn", "Zn", "Zn", "Zn", "Zn", "Zn", "Zn", "O", "O", "O", "O", "O", "O", "O", "O", "Zn", "Zn", "Zn", "Zn", "Zn", "Zn", "Zn", "Zn", "O", "O", "O", "O", "O", "O", "O", "O", "Zn", "Zn", "Zn", "Zn", "Zn", "Zn", "Zn", "Zn", "O", "O", "O", "O", "O", "O", "O", "O", "Zn", "Zn", "Zn", "Zn", "Zn", "Zn", "Zn", "Zn", "O", "O", "O", "O", "O", "O", "O", "O", "Zn", "Zn", "Zn", "Zn", "Zn", "Zn", "Zn", "Zn", "O", "O", "O", "O", "O", "O", "O", "O", "Zn", "Zn", "Zn", "Zn", "Zn", "Zn", "Zn", "Zn", "O", "O", "O", "O", "O", "O", "O", "O", "Zn", "Zn", "Zn", "Zn", "Zn", "Zn", "Zn", "Zn", "O", "O", "O", "O", "O", "O", "O", "O", "Zn", "O", "Zn", "Zn", "Zn", "Zn", "Zn", "Zn", "Zn", "O", "O", "O", "O", "O", "O", "O", "Te", "Te", "Te", "Te", "Te", "Te", "Pd", "Pd", "Pd", "Te", "Te", "Te", "Te", "Te", "Te", "Pd", "Pd", "Pd", "Te", "Te", "Te", "Te", "Te", "Te", "Pd", "Pd", "Pd", "Te", "Te", "Te"], "cartesian_positions_angstrom": [[-8.023, -2.804, -16.332], [-5.366, 0.085, -16.415], [-2.542, 2.807, -16.364], [-3.59, -1.593, -15.021], [-0.848, 1.194, -14.946], [-6.107, -4.563, -14.944], [-4.878, 2.482, -13.525], [-7.993, -2.854, -13.407], [-10.626, -3.236, -13.384], [-7.3, -0.294, -13.373], [-2.885, 0.336, -13.324], [-5.301, -2.641, -13.24], [-7.929, -5.516, -13.066], [-4.858, 2.772, -10.88], [-8.102, -2.743, -10.824], [-11.278, -2.834, -10.83], [-6.538, 0.021, -10.786], [-3.205, -0.001, -10.675], [-6.52, -5.586, -10.677], [-4.877, -2.772, -10.586], [-4.878, 0.902, -10.169], [-9.654, -5.597, -10.601], [-3.199, -1.883, -10.136], [-9.714, -1.84, -10.107], [-3.241, 3.692, -10.164], [-1.542, 0.924, -10.133], [-4.9, -4.652, -10.082], [-6.504, -1.823, -10.076], [-8.1, -4.575, -10.024], [-4.864, 0.936, -8.154], [-9.715, -1.866, -8.116], [-3.218, -1.874, -8.114], [-6.497, -1.844, -8.087], [-3.244, 3.73, -8.149], [-4.868, -4.671, -8.076], [-1.589, 0.926, -8.111], [-8.093, -4.634, -8.042], [-1.622, 2.8, -7.532], [-3.233, 0.008, -7.554], [-4.857, -2.783, -7.528], [-6.484, -5.608, -7.497], [-6.473, 0.028, -7.507], [-4.849, 2.796, -7.53], [-11.322, -2.826, -7.524], [-8.102, -2.77, -7.472], [-8.1, -2.793, -5.488], [-6.472, 0.011, -5.514], [-4.854, 2.803, -5.53], [-6.479, -5.609, -5.504], [-4.855, -2.795, -5.525], [-3.238, 0.003, -5.543], [-9.722, -5.614, -5.528], [0.001, -0.007, -5.525], [-9.727, -1.866, -4.909], [-4.858, -4.664, -4.919], [-3.232, -1.864, -4.927], [-8.105, -4.673, -4.918], [-6.47, -1.859, -4.914], [-4.848, 0.938, -4.92], [-3.238, 3.737, -4.919], [-1.619, 0.932, -4.926], [-9.716, -1.87, -2.929], [-4.858, -4.675, -2.929], [-3.239, -1.87, -2.929], [-8.097, -4.675, -2.929], [-6.478, -1.87, -2.929], [-4.858, 0.935, -2.929], [-3.239, 3.74, -2.929], [-1.619, 0.935, -2.929], [-8.097, -2.805, -2.296], [-6.478, 0.0, -2.296], [-4.858, 2.805, -2.296], [-6.478, -5.61, -2.296], [-4.858, -2.805, -2.296], [-3.239, 0.0, -2.296], [-9.716, -5.61, -2.296], [0.0, 0.0, -2.296], [-8.097, -2.805, -0.316], [-6.478, 0.0, -0.316], [-4.858, 2.805, -0.316], [-6.478, -5.61, -0.316], [-4.858, -2.805, -0.316], [-3.239, 0.0, -0.316], [-9.716, -5.61, -0.316], [0.0, 0.0, -0.316], [-9.716, -1.87, 0.316], [-4.858, -4.675, 0.316], [-3.239, -1.87, 0.316], [-8.097, -4.675, 0.316], [-6.478, -1.87, 0.316], [-4.858, 0.935, 0.316], [-3.239, 3.74, 0.316], [-1.619, 0.935, 0.316], [-9.716, -1.87, 2.296], [-4.858, -4.675, 2.296], [-3.239, -1.87, 2.296], [-8.097, -4.675, 2.296], [-6.478, -1.87, 2.296], [-4.858, 0.935, 2.296], [-3.239, 3.74, 2.296], [-1.619, 0.935, 2.296], [-8.097, -2.805, 2.929], [-6.478, 0.0, 2.929], [-4.858, 2.805, 2.929], [-6.478, -5.61, 2.929], [-4.858, -2.805, 2.929], [-3.239, 0.0, 2.929], [-9.716, -5.61, 2.929], [0.0, 0.0, 2.929], [-8.1, -2.813, 4.921], [-6.49, -0.012, 4.913], [-4.86, 2.803, 4.913], [-6.478, -5.619, 4.921], [-4.876, -2.819, 4.918], [-3.237, -0.0, 4.91], [-9.709, -5.614, 4.918], [0.0, -0.002, 4.911], [-9.718, -1.878, 5.542], [-4.861, -4.686, 5.542], [-3.25, -1.874, 5.492], [-8.091, -4.679, 5.539], [-6.487, -1.874, 5.543], [-4.866, 0.927, 5.503], [-3.237, 3.738, 5.51], [-1.617, 0.929, 5.525], [-9.725, -1.893, 7.536], [-6.488, -1.879, 7.547], [-8.092, -4.693, 7.539], [-1.604, 0.934, 7.52], [-3.212, 3.741, 7.498], [-4.877, 0.916, 7.481], [-4.86, -4.691, 7.543], [-3.286, -1.885, 7.47], [-4.87, -2.82, 8.104], [-3.252, -0.006, 8.073], [-4.87, 2.801, 8.022], [-6.465, -0.001, 8.156], [-9.717, -5.619, 8.104], [-6.476, -5.641, 8.154], [-8.111, -2.818, 8.156], [-11.338, -2.82, 8.161], [-6.471, -5.532, 10.153], [-3.253, -1.879, 10.641], [-7.988, -2.898, 10.152], [-4.865, -2.809, 10.155], [-4.888, 2.978, 9.958], [-0.108, -0.085, 10.178], [-3.14, -0.074, 10.037], [-1.648, 2.79, 10.143], [-6.589, -0.083, 10.161], [-4.856, -4.674, 10.692], [-4.82, 0.985, 10.735], [-3.272, 3.678, 10.682], [-8.118, -4.725, 10.705], [-1.65, 0.932, 10.68], [-6.474, -1.889, 10.69], [-9.733, -1.909, 10.795], [-9.786, -2.029, 12.816], [-4.462, 1.51, 12.595], [-8.517, -5.765, 13.317], [-5.273, -3.45, 13.367], [-2.694, -0.495, 13.387], [-6.539, 0.054, 13.862], [-4.417, -1.597, 15.109], [-7.107, -4.37, 15.079], [-1.783, 1.259, 15.146], [-3.068, 5.124, 16.406], [-8.477, -0.546, 16.435], [-5.713, 2.33, 16.452], [-8.925, -5.312, 16.767], [-3.496, 0.204, 16.888], [-6.162, -2.622, 16.804], [-1.585, -1.469, 18.2], [-4.3, -4.306, 18.163], [-7.037, -7.1, 18.181], [-2.966, 2.44, 19.541], [-5.751, -0.353, 19.547], [-8.391, -3.173, 19.558], [-0.675, 0.333, 19.974], [-3.335, -2.511, 19.932], [-6.111, -5.29, 19.915], [-4.777, 1.453, 21.269], [-7.503, -1.352, 21.301], [-2.044, 4.218, 21.302], [-3.038, -0.177, 22.64], [-5.672, -3.044, 22.657], [-8.319, -5.911, 22.711]]}, "structure_relaxed_in_r2scan": {"lattice_angstrom": [[-3.239, 5.61, 0.0], [-8.097, -8.415, 0.0], [-1.29, 0.456, 39.417]], "species": ["Te", "Te", "Te", "Pd", "Pd", "Pd", "Te", "Pd", "Te", "Te", "Te", "Te", "Te", "Zn", "Zn", "Zn", "Zn", "Zn", "Zn", "Zn", "O", "Zn", "O", "O", "O", "O", "O", "O", "O", "Zn", "Zn", "Zn", "Zn", "Zn", "Zn", "Zn", "Zn", "O", "O", "O", "O", "O", "O", "O", "O", "Zn", "Zn", "Zn", "Zn", "Zn", "Zn", "Zn", "Zn", "O", "O", "O", "O", "O", "O", "O", "O", "Zn", "Zn", "Zn", "Zn", "Zn", "Zn", "Zn", "Zn", "O", "O", "O", "O", "O", "O", "O", "O", "Zn", "Zn", "Zn", "Zn", "Zn", "Zn", "Zn", "Zn", "O", "O", "O", "O", "O", "O", "O", "O", "Zn", "Zn", "Zn", "Zn", "Zn", "Zn", "Zn", "Zn", "O", "O", "O", "O", "O", "O", "O", "O", "Zn", "Zn", "Zn", "Zn", "Zn", "Zn", "Zn", "Zn", "O", "O", "O", "O", "O", "O", "O", "O", "Zn", "Zn", "Zn", "Zn", "Zn", "Zn", "Zn", "Zn", "O", "O", "O", "O", "O", "O", "O", "O", "Zn", "O", "Zn", "Zn", "Zn", "Zn", "Zn", "Zn", "Zn", "O", "O", "O", "O", "O", "O", "O", "Te", "Te", "Te", "Te", "Te", "Te", "Pd", "Pd", "Pd", "Te", "Te", "Te", "Te", "Te", "Te", "Pd", "Pd", "Pd", "Te", "Te", "Te", "Te", "Te", "Te", "Pd", "Pd", "Pd", "Te", "Te", "Te"], "cartesian_positions_angstrom": [[-8.066, -2.741, -16.386], [-5.349, 0.097, -16.467], [-2.528, 2.797, -16.405], [-3.571, -1.572, -15.036], [-0.799, 1.2, -14.949], [-6.075, -4.55, -14.89], [-4.964, 2.459, -13.484], [-8.033, -2.907, -13.433], [-10.649, -3.27, -13.38], [-7.406, -0.361, -13.343], [-2.881, 0.426, -13.381], [-5.315, -2.532, -13.278], [-7.928, -5.517, -13.037], [-4.86, 2.771, -10.862], [-8.109, -2.755, -10.833], [-11.277, -2.84, -10.836], [-6.546, 0.02, -10.78], [-3.2, -0.0, -10.724], [-6.51, -5.593, -10.69], [-4.875, -2.764, -10.634], [-4.874, 0.89, -10.164], [-9.65, -5.603, -10.626], [-3.204, -1.873, -10.128], [-9.711, -1.848, -10.099], [-3.234, 3.681, -10.153], [-1.542, 0.917, -10.131], [-4.902, -4.637, -10.083], [-6.509, -1.832, -10.081], [-8.096, -4.58, -10.02], [-4.86, 0.932, -8.163], [-9.713, -1.866, -8.12], [-3.219, -1.87, -8.125], [-6.497, -1.846, -8.102], [-3.241, 3.727, -8.154], [-4.869, -4.664, -8.088], [-1.586, 0.926, -8.125], [-8.092, -4.633, -8.051], [-1.62, 2.798, -7.523], [-3.23, 0.009, -7.544], [-4.857, -2.779, -7.521], [-6.481, -5.607, -7.491], [-6.475, 0.027, -7.507], [-4.851, 2.794, -7.526], [-11.322, -2.828, -7.516], [-8.1, -2.77, -7.463], [-8.099, -2.792, -5.487], [-6.473, 0.012, -5.519], [-4.855, 2.802, -5.533], [-6.479, -5.608, -5.505], [-4.855, -2.794, -5.526], [-3.238, 0.003, -5.543], [-9.722, -5.614, -5.528], [0.0, -0.008, -5.525], [-9.728, -1.866, -4.908], [-4.858, -4.664, -4.918], [-3.232, -1.865, -4.925], [-8.104, -4.673, -4.916], [-6.471, -1.858, -4.913], [-4.849, 0.937, -4.919], [-3.239, 3.735, -4.918], [-1.619, 0.931, -4.924], [-9.716, -1.87, -2.929], [-4.858, -4.675, -2.929], [-3.239, -1.87, -2.929], [-8.097, -4.675, -2.929], [-6.478, -1.87, -2.929], [-4.858, 0.935, -2.929], [-3.239, 3.74, -2.929], [-1.619, 0.935, -2.929], [-8.097, -2.805, -2.296], [-6.478, 0.0, -2.296], [-4.858, 2.805, -2.296], [-6.478, -5.61, -2.296], [-4.858, -2.805, -2.296], [-3.239, 0.0, -2.296], [-9.716, -5.61, -2.296], [0.0, 0.0, -2.296], [-8.097, -2.805, -0.316], [-6.478, 0.0, -0.316], [-4.858, 2.805, -0.316], [-6.478, -5.61, -0.316], [-4.858, -2.805, -0.316], [-3.239, 0.0, -0.316], [-9.716, -5.61, -0.316], [0.0, 0.0, -0.316], [-9.716, -1.87, 0.316], [-4.858, -4.675, 0.316], [-3.239, -1.87, 0.316], [-8.097, -4.675, 0.316], [-6.478, -1.87, 0.316], [-4.858, 0.935, 0.316], [-3.239, 3.74, 0.316], [-1.619, 0.935, 0.316], [-9.716, -1.87, 2.296], [-4.858, -4.675, 2.296], [-3.239, -1.87, 2.296], [-8.097, -4.675, 2.296], [-6.478, -1.87, 2.296], [-4.858, 0.935, 2.296], [-3.239, 3.74, 2.296], [-1.619, 0.935, 2.296], [-8.097, -2.805, 2.929], [-6.478, 0.0, 2.929], [-4.858, 2.805, 2.929], [-6.478, -5.61, 2.929], [-4.858, -2.805, 2.929], [-3.239, 0.0, 2.929], [-9.716, -5.61, 2.929], [0.0, 0.0, 2.929], [-8.102, -2.815, 4.924], [-6.491, -0.015, 4.916], [-4.861, 2.801, 4.917], [-6.478, -5.622, 4.925], [-4.88, -2.822, 4.922], [-3.238, -0.0, 4.911], [-9.709, -5.616, 4.92], [0.0, -0.004, 4.912], [-9.721, -1.882, 5.54], [-4.863, -4.689, 5.54], [-3.253, -1.876, 5.484], [-8.093, -4.682, 5.538], [-6.491, -1.877, 5.543], [-4.867, 0.924, 5.496], [-3.235, 3.737, 5.507], [-1.617, 0.927, 5.523], [-9.73, -1.9, 7.532], [-6.496, -1.882, 7.547], [-8.094, -4.696, 7.536], [-1.605, 0.927, 7.516], [-3.212, 3.739, 7.492], [-4.88, 0.91, 7.474], [-4.859, -4.695, 7.542], [-3.292, -1.884, 7.461], [-4.874, -2.823, 8.099], [-3.254, -0.008, 8.074], [-4.874, 2.798, 8.005], [-6.465, -0.006, 8.16], [-9.72, -5.626, 8.106], [-6.479, -5.649, 8.148], [-8.119, -2.825, 8.162], [-11.342, -2.826, 8.173], [-6.475, -5.537, 10.133], [-3.256, -1.889, 10.66], [-7.989, -2.914, 10.151], [-4.864, -2.813, 10.14], [-4.903, 2.974, 9.929], [-0.129, -0.109, 10.178], [-3.146, -0.088, 10.03], [-1.652, 2.769, 10.132], [-6.603, -0.1, 10.158], [-4.864, -4.681, 10.679], [-4.819, 0.991, 10.766], [-3.282, 3.648, 10.692], [-8.123, -4.745, 10.706], [-1.661, 0.918, 10.713], [-6.476, -1.903, 10.693], [-9.749, -1.928, 10.848], [-9.743, -1.99, 12.841], [-4.43, 1.577, 12.576], [-8.51, -5.696, 13.317], [-5.307, -3.414, 13.364], [-2.693, -0.453, 13.375], [-6.569, 0.12, 13.782], [-4.402, -1.582, 15.104], [-7.073, -4.388, 15.121], [-1.739, 1.281, 15.139], [-3.044, 5.093, 16.42], [-8.45, -0.596, 16.42], [-5.706, 2.33, 16.477], [-8.9, -5.32, 16.764], [-3.47, 0.223, 16.849], [-6.109, -2.631, 16.817], [-1.592, -1.476, 18.206], [-4.279, -4.325, 18.143], [-7.004, -7.111, 18.172], [-2.976, 2.432, 19.584], [-5.747, -0.374, 19.57], [-8.383, -3.187, 19.603], [-0.702, 0.366, 19.91], [-3.342, -2.504, 19.938], [-6.087, -5.269, 19.877], [-4.777, 1.443, 21.275], [-7.516, -1.333, 21.304], [-2.072, 4.25, 21.301], [-3.037, -0.195, 22.636], [-5.707, -3.01, 22.689], [-8.314, -5.867, 22.749]]}}], "notes_on_the_results": {"notes": ["at hole barriers under 0.90 eV the Fermi level is inside r²SCAN's own valence band, whose holes may hold the barrier up", "the search could add or remove atoms at the chemical potentials given, as if from a reservoir, and the interface energy includes what that gained; had the two crystals been their only source, with pure elements left over, the same cells would give 1.13 J/m², or less if those elements reacted in turn"]}, "run_times": ["structure search with the learned potential PET-MAD, 3 runs (163 to 187 atoms): 664 to 751 s each on 16 vCPUs (AMD EPYC).", "r²SCAN relaxation in our DFT code, 3 runs (163 to 187 atoms): 258 to 428 s each on 16 vCPUs (Intel Xeon).", "r²SCAN single point in our DFT code (187 atoms): 855 s on 16 vCPUs (Intel Xeon).", "r²SCAN single point in our DFT code, 2 runs (163 to 187 atoms): 206 to 549 s each on 16 vCPUs (Intel Xeon)."]}